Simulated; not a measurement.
{"formula": "RbAcS2", "space_group": "R-3m", "property": "relaxed structure and formation energy", "method": {"name": "r²SCAN+rVV10", "program": "dft", "known_error": "On compounds with a large volume per atom in our tests, it missed measured formation enthalpies by 0.06 eV per atom and volumes by 1.7% on average."}, "notes": ["A learned potential took the relaxation's first steps, and DFT finished it. No distortion of lower symmetry was looked for, except any that an order of spins or orbitals brings, so the crystal may be unstable against one.", "The values with spin–orbit coupling rest on a further run, with no atom moved. All the others leave it out.", "The hull is built from a list of measured and predicted phases of these elements, in the same method. Most of those were relaxed by a learned potential and then loosely by DFT, which in a few left the potential's cell as it was.", "The formation energy is relative to bcc Rb, fcc Ac and orthorhombic S₈.", "Our list of phases has no other structure of this formula, so none was compared.", "Actinium has no stable isotope, so this crystal is radioactive.", "The gap in r²SCAN+rVV10 is typically 20 to 30% too narrow, by our tests."], "structure": {"cell": {"a": 4.436, "c": 22.874}, "sites": [["Rb", "3a", 0, 0, 0], ["Ac", "3b", 0, 0, 0.5], ["S", "6c", 0, 0, 0.2357]], "relaxed_in": "r²SCAN+rVV10", "before_relaxation": {"source": "a calculated one from the Alexandria database", "space_group": "R-3m", "cell": {"a": 4.464, "c": 23.212}, "sites": [["Rb", "3a", 0, 0, 0], ["Ac", "3b", 0, 0, 0.5], ["S", "6c", 0, 0, 0.2343]]}}, "values": {"formation_energy_eV_per_atom": -2.184, "energy_above_hull_meV_per_atom": 0, "cohesive_energy_eV_per_atom": 4.89, "band_gap_eV": 3.15, "gap_is_direct": false, "least_direct_gap_eV": 3.24, "density_g_per_cm3": 4.81, "volume_Å3_per_atom": 32.48, "magnetic_order": "none", "formation_energy_with_spin_orbit_eV_per_atom": -2.182, "band_gap_with_spin_orbit_eV": 3.08, "least_direct_gap_with_spin_orbit_eV": 3.13, "dimensions_of_bonding": 3, "is_polar": false, "nearest_neighbours_Å": {"Ac–S": 3.01, "Rb–S": 3.4}, "neighbours": {"Rb": "6 S at 3.40 Å [RbS₆ octahedron, angles 81 to 99°]", "Ac": "6 S at 3.01 Å [AcS₆ octahedron, angles 85 to 95°]", "S": "3 Ac at 3.01 Å and 3 Rb at 3.40 Å"}, "lowest_mixture_of_other_formulas": [{"formula": "Ac2S3", "space_group": "Pnma", "share_of_atoms": 0.625, "formation_energy_eV_per_atom": -2.557, "structure_is_by_analogy": true}, {"formula": "Rb2S", "space_group": "Fm-3m", "share_of_atoms": 0.375, "formation_energy_eV_per_atom": -1.227, "structure_is_from": "the Materials Project"}], "energy_above_that_mixture_meV_per_atom": -126}, "notes_on_the_results": {"notes": ["Through its 6 S, Ac shares edges with 6 Ac. That count leaves out Rb.", "The relaxed crystal is itself among the listed phases, one built by analogy with a form of RbLaS₂.", "No moments survive from a start with parallel spins.", "The band gap is indirect, from Γ to the zone-boundary point k = (0, 0.5, 1). The least direct gap lies at the zone-boundary point k = (0, 0.5, 1). Here k is in the reciprocal axes of the conventional cell."]}, "run_times": {"relaxation_and_ground_state": ["The learned potential PET-MAD, first guess at the structure, which DFT may not use (4 atoms): 14 s on 4 vCPUs (Intel Xeon).", "r²SCAN+rVV10 single point, 3 runs (4 atoms): from 4 s (49 k-points) to 10 s (338 k-points) on 4 vCPUs (AMD EPYC), summing to 24 s.", "r²SCAN+rVV10 relaxation (4 atoms, 75 k-points, 5 steps): 27 s on 4 vCPUs (AMD EPYC).", "r²SCAN+rVV10 single point with band energies, 2 runs (4 atoms, 75 k-points): 5 s (bands at 23 k-points) and 10 s (bands at 69 k-points) on 4 vCPUs (AMD EPYC).", "r²SCAN+rVV10+SOC single point with band energies (4 atoms, 49 k-points, bands at 10 k-points): 12 s on 4 vCPUs (AMD EPYC).", "Together these used 6.1 vCPU-minutes."]}}